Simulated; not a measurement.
{"formula": "CoRu3As8", "space_group": "P2/m", "property": "optical response and colour of a metal", "method": {"name": "r²SCAN", "program": "dft", "known_error": "In our tests on 21 metals, its reflectance near 633 nm missed the measured one by 4 percentage points in the median, but by 19 to 28 in copper, TiN and AuAl₂, and in an earlier test by 38 in VN."}, "notes": ["The spectrum is that of independent particles, without local fields or spin–orbit coupling. The free electrons' damping isn't calculated, but taken as 0.1 eV. The transitions between bands are smeared by 0.1 eV, and their lifetimes, which would smooth peaks and dips, are left out.", "A reflectance is a flat surface's at normal incidence, and the colour is that of its mirror reflection in daylight. They and ε are means over polarisations. The film is free-standing and has that mean ε, and the sunlight is AM1.5G. The sphere is far smaller than the wavelength, and a value for a range is a mean over photon energy.", "The lowest plasmon is taken as the first energy at which ε₁ rises through zero with an ε₂ under 2, or under 5 if that zero is sharp. The strongest peak of energy loss can lie far higher. Over 8 eV ε₁ often grazes zero, so the plasmon can be many eV wide, and another zero could have counted. Its energy hasn't been tested against measurement.", "The remaining notes are on the crystal's structure and ground state.", "r²SCAN puts the magnetic metals Cr, Fe and Co too low in energy beside many of their compounds, so one that has been made can seem unstable, most of all where that element is among its competing phases."], "values": {"unscreened_plasma_energy_of_free_electrons_eV": 1.24, "least_unscreened_plasma_energy_over_polarisations_eV": 0.55, "polarisation_of_plasmon_and_onset": "in the direction in which the crystal conducts best", "lowest_plasmon_eV": 21.56, "interband_onset_eV": 0.33, "reflectance_percent": {"450 nm": 48, "550 nm": 46, "633 nm": 45, "650 nm": 45}, "permittivity_at_633_nm": {"ε1": 21, "ε2": 11}, "interband_ε2": {"0.5 eV": 6.0, "0.75 eV": 4.7, "1 eV": 4.4, "1.25 eV": 6.0, "1.5 eV": 9.1, "2 eV": 11, "3 eV": 20, "5 eV": 16}, "colour_CIELAB": {"L*": 74, "a*": 0, "b*": -3, "C*": 3}, "sunlight_absorbed_by_an_opaque_piece_percent": 55, "daylight_through_a_10_nm_film_percent": 25, "width_of_hyperbolic_range_eV": 0.0, "absorption_of_a_small_sphere_in_water_um2_per_um3": {"400 to 700 nm": 4.5, "700 to 1350 nm": 1.4}, "mean_interband_ε2_from_800_to_2500_nm": 5.8}, "structure": {"cell": {"a": 5.358, "b": 3.014, "c": 12.252, "beta": 89.99}, "sites": [["Co", "1a", 0, 0, 0], ["Ru", "1c", 0, 0, 0.5], ["Ru", "2n", 0.4971, 0.5, 0.2458], ["As", "2m", 0.1695, 0, 0.3143], ["As", "2m", 0.1705, 0, 0.8226], ["As", "2n", 0.3138, 0.5, 0.0622], ["As", "2n", 0.3297, 0.5, 0.5681]], "relaxed_in": "r²SCAN", "starting_structure": "a calculated one, made by putting other elements into a structure from the Materials Project or the Crystallography Open Database and relaxing it with the learned potential PET-OMat"}, "ground_state": {"method": "r²SCAN", "program": "dft", "energy_above_hull_meV_per_atom": 14, "magnetic_order": "none"}, "notes_on_the_results": {"notes": ["The free electrons' plasma energy is 1.24 eV (1.8 along b, 1.0 at 12° from a and 0.5 at 12° from c). The plasmon is given for light polarised in the direction in which the crystal conducts best. That polarisation's ε₁ first rises through zero at 0.37 eV, but with an ε₂ of 8.1 that is too damped to count as a plasmon. The lowest zero that is sharp, or has little loss, is the plasmon at 21.56 eV.", "Up to 8 eV, the mean ε₂ of the transitions between bands has a local peak of 29 at 3.6 eV. For light polarised in the direction in which the crystal conducts best, the ε₂ of the transitions between bands first reaches 1 at 0.33 eV. A clear window, in which it stays under 1 just above the plasmon, is looked for only where the plasmon lies under 5 eV.", "At 633 nm, depending on the polarisation, the reflectance runs from 41 to 47%, a contrast of 6 points.", "The absorption of a small sphere of it in water has no strong, clear peak between 0.5 and 5 eV, but rises to 33 μm² per μm³ by 5 eV. The sphere's plasmon needs ε₁ near −3.5 and a small ε₂.", "From 4.19 eV to 4.40 eV, ε₁ is negative for one polarisation and positive for another, and that is the widest of several such stretches. But to count as hyperbolic it has to be larger in size than ε₂ in both, and no such range is 0.05 eV wide. Within that stretch it comes nearest at 4.30 eV, where ε is −1.7 + 27i along b and 1.6 + 24i at 29° from a."]}, "run_times": {"this_property": ["r²SCAN single point with independent-particle optics (12 atoms, 288 k-points, 144-point k-mesh for the optics, 173 bands, k·p interpolation between the k-points): 46 s on 16 vCPUs (AMD EPYC)."]}}